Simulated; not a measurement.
{"title": "On ZnF₂(110), BBr₃ hands one Br to one Zn atom, and leaves with one of the surface's halogen atoms", "sort": "barrier of a ligand exchange", "process": "A model of a step in thermal atomic layer etching. Materials and reagents are varied systematically, so this pair needn't be a known or workable etch.", "equation": "F* + BBr₃ → Br* + BFBr₂", "notation": "A star marks what is bound to the surface. Each gas is the one written molecule, though some would condense or form dimers, as those of Al and Ga do strongly.", "surface": "ZnF₂(110). The reacting atom is one of the top Zn atoms, chosen for its low coordination. It starts with 5 F as neighbours, of which no F is terminal. Only paths that hand the ligand to that atom were searched.", "series": [{"series": "On fluorides and fluorinated surfaces, BBr₃ hands one Br to a metal atom, and leaves with one of the surface's halogen atoms", "what_changes": "the surface", "here": "ZnF₂(110)"}, {"series": "On the (110) face of a rutile difluoride, BBr₃ hands one Br to a metal atom, and leaves with one of the surface's halogen atoms", "what_changes": "the compound", "here": "ZnF₂"}, {"series": "On ZnF₂(110), a reagent hands one Br to one Zn atom, and leaves with one of the surface's halogen atoms", "what_changes": "the reagent", "here": "BBr₃"}, {"series": "On ZnF₂(110), BL₃ hands one L to one Zn atom, and leaves with one of the surface's halogen atoms", "what_changes": "the ligand L", "here": "Br"}], "method": {"slab": "The slab was cut from the crystal, at r²SCAN+rVV10's lattice, as a stoichiometric and nonpolar one whose ending the learned potential PET-MAD chose. Both its sides were relaxed in r²SCAN+rVV10 before its lowest atoms were held. For this record DFT relaxed all but the 40 held atoms of the slab's 144 (Zn₄₈F₉₆), in a periodic cell of 13.24 by 14.13 Å at 62° (1.65 nm²) that is 25 Å high.", "dft": "Plane-wave PAW DFT, with a cutoff of 570 eV (around which the plane waves fade out), the Γ point alone, Gaussian smearing of 0.02 eV and a dipole correction. Each gas is one molecule in a box, at the same cutoff. Structures were converged on r²SCAN+rVV10's own forces, to 0.03 eV/Å unless a doubt says otherwise, by our optimiser, in which a learned potential only chooses the next point. Each energy is then a single point with a search for lower electronic states, magnetic ones included. The values in HSE06-D3(BJ), rev-vdW-DF2, RPBE and ωB97M-V are such single points on r²SCAN+rVV10's structures, and not those methods' own minima or saddles. RPBE has no dispersion term, so can put a state that dispersion binds, as it does a large adsorbed molecule, far too high.", "search": "Paths were searched with the potential PET-MAD (PET-MAD-S 1.6, learned from r²SCAN without spin), with D3(BJ) added. From 48 choices of reacting atoms it relaxed 198 poses with the bonds half made, tried to climb from 27 of them to saddles, and drove the bonds from 20 other starts, and found 36 paths, repeats included. The choices were of these sorts: B goes to a bridging F that isn't bonded to that Zn atom; B goes to a bridging F of the same Zn atom. 7 of the lowest paths were then tried in DFT. The record gives one that runs downhill from the gas if there is one, and otherwise the lowest, preferring those without side reactions. Each saddle has a negative curvature in DFT, and was followed down on both sides. A lower path, or another reaction altogether, may exist. Any barrier between the gas and the path's start wasn't searched for in DFT. Where a path's products lie above its saddle, it was ranked mostly by their energy in the potential. The potential also searched for deeper bound states, from about 30 starts in which the ligand had already passed.", "zero_point_terms": "They are harmonic, from the vibrations of 13 atoms at and around the reacting bonds, with all the others held.", "warnings": "The optimiser's points go through the program's interface for dynamics, which can warn of a trajectory's energy whenever the search jumps to an unrelated structure. A real change of electronic state at a given structure shows against its single point, and is then listed as a doubt."}, "known_errors": ["This sort missed our check against the temperatures at which chlorosilanes begin to exchange Cl for F on fluoride powders, which tests only an order. Over 14 cases, the path's highest point over the free reagent in r²SCAN+rVV10 put 16 of 22 like pairs (73%) in the measured order, where the mark was 75% and chance gives 50%. No other reagent or sort of surface was tested. Si(CH₃)₄, which doesn't react, lay above SiCl₄ on 5 of the 5 fluorides that have both values, where the mark was 5 of 6. No single step's measured barrier was found.", "A search with twice the effort and another seed led DFT to a highest saddle or a product over 0.1 eV lower in 8 of 28 repeated cases (by up to 1.19 eV), and to another sort of outcome in 3. On bare oxides alone, it found a lower one in 4 of 7. A finer k-mesh changed 14 cases' energies by 0.003 eV on average (0.4% of their mean size), and by at most 0.01.", "Molecules and crystals passed our check of the changes between like cases, against measured or tabulated enthalpies, which include the vibrations that these energies lack. r²SCAN+rVV10's mean errors, with their shares of the enthalpies' mean size, were 0.17 eV (5%) for 19 sublimations of halides, 0.10 eV (9%) for 13 gaseous dimers and adducts, 0.31 eV (33%) for 9 gas reactions that each exchange two to four F for Cl (half of it from InF₃ alone) and 0.33 eV (35%) for 4 reactions that form gaseous acetylacetonates. In the first two groups its values mostly lie above the enthalpies. On r²SCAN+rVV10's structures the four shares were 4, 8, 50 and 52% in HSE06-D3(BJ); 11, 10, 39 and 46% in rev-vdW-DF2; 43, 42, 41 and 53% in RPBE; 4, 5, 35 and 24% in ωB97M-V.", "Energies are electronic ones, extrapolated to no smearing, with no zero-point, thermal or entropy terms and no spin–orbit coupling. They hold for this slab and coverage, and the slab's size wasn't varied for this case."], "doubts": ["Some of these results are doubtful; see the notes after them."], "reacting_bonds": {"site_and_mechanism": "B goes to a bridging F that isn't bonded to that Zn atom", "bonds_to_form": ["Br146–Zn43", "B145–F130"], "bonds_to_break": ["B145–Br146"]}, "outcome": "One saddle was found on the path. This path's largest rise is from the adsorbed complex to the products apart. Off this path, a larger rise is the leaving molecule's desorption (with any later settling of the surface), after the exchange, from the most strongly bound state that a separate search found.", "values": [{"quantity": "barrier", "definition": "The energy of the saddle less that of the adsorbed complex. The path itself starts 0.81 eV above the latter, and no barrier between those two was calculated.", "eV": {"r²SCAN+rVV10": 0.39, "HSE06-D3(BJ)": 0.41, "rev-vdW-DF2": 0.34, "RPBE": 0.29, "ωB97M-V": 0.34}, "agreement": "The slab's 4 methods with dispersion span 0.07 eV, or 18% of r²SCAN+rVV10's value.", "zero_point_term_to_add_eV": {"r²SCAN+rVV10": -0.02}}, {"quantity": "saddle's energy from the gas", "definition": "The energy of the saddle less that of the reactants apart. It's negative where the saddle lies below the gas's level.", "eV": {"r²SCAN+rVV10": -1.19, "HSE06-D3(BJ)": -1.14, "rev-vdW-DF2": -0.95, "RPBE": 0.11, "ωB97M-V": -1.18}, "agreement": "The slab's 4 methods with dispersion agree on the sign, and span 0.24 eV, or 20% of r²SCAN+rVV10's value. RPBE, without dispersion, has the opposite sign to r²SCAN+rVV10.", "zero_point_term_to_add_eV": {"r²SCAN+rVV10": 0.02}}, {"quantity": "reverse barrier", "definition": "The energy of the saddle less that of the path's end.", "eV": {"r²SCAN+rVV10": 0.09, "HSE06-D3(BJ)": 0.11, "rev-vdW-DF2": 0.13, "RPBE": 0.26, "ωB97M-V": 0.14}, "agreement": "The slab's 4 methods with dispersion span 0.05 eV.", "zero_point_term_to_add_eV": {"r²SCAN+rVV10": -0.01}}, {"quantity": "largest rise", "definition": "Each method's own largest rise from one state to a later one, between the reactants and the products, among the path's states that it calculated. In r²SCAN+rVV10 it's from the adsorbed complex to the products apart.", "eV": {"r²SCAN+rVV10": 0.96, "HSE06-D3(BJ)": 0.89, "rev-vdW-DF2": 0.67, "RPBE": 0.29, "ωB97M-V": 0.84}, "agreement": "The slab's 4 methods with dispersion span 0.29 eV, or 30% of r²SCAN+rVV10's value.", "zero_point_term_to_add_eV": {"r²SCAN+rVV10": -0.01}}, {"quantity": "adsorption energy", "definition": "The energy of the adsorbed complex less that of the reactants apart. It's negative where the gas binds. That state is a chemically bound adduct, with B145–F129 formed. Only places near the reacting sites were searched.", "eV": {"r²SCAN+rVV10": -1.58, "HSE06-D3(BJ)": -1.55, "rev-vdW-DF2": -1.29, "RPBE": -0.18, "ωB97M-V": -1.52}, "agreement": "The slab's 4 methods with dispersion agree on the sign, and span 0.29 eV, or 18% of r²SCAN+rVV10's value. RPBE, without dispersion, has the same sign as r²SCAN+rVV10.", "zero_point_term_to_add_eV": {"r²SCAN+rVV10": 0.04}}, {"quantity": "reaction energy", "definition": "The energy of the products apart less that of the reactants apart. It's negative where the step releases energy. The surface after was relaxed from this path's end, and may not be in its lowest form.", "eV": {"r²SCAN+rVV10": -0.62, "HSE06-D3(BJ)": -0.65, "rev-vdW-DF2": -0.62, "RPBE": -0.4, "ωB97M-V": -0.68}, "agreement": "The slab's 4 methods with dispersion agree on the sign, and span 0.06 eV, or 10% of r²SCAN+rVV10's value. RPBE, without dispersion, has the same sign as r²SCAN+rVV10.", "zero_point_term_to_add_eV": {"r²SCAN+rVV10": 0.02}}, {"quantity": "reaction energy before anything leaves", "definition": "The energy of the path's end less that of the reactants apart.", "eV": {"r²SCAN+rVV10": -1.28, "HSE06-D3(BJ)": -1.25, "rev-vdW-DF2": -1.08, "RPBE": -0.14, "ωB97M-V": -1.32}, "agreement": "The slab's 4 methods with dispersion agree on the sign, and span 0.24 eV, or 19% of r²SCAN+rVV10's value. RPBE, without dispersion, has the same sign as r²SCAN+rVV10.", "zero_point_term_to_add_eV": {"r²SCAN+rVV10": 0.03}}, {"quantity": "desorption energy of what leaves", "definition": "The energy of the products apart less that of the path's end. It includes the surface's relaxation afterwards, and no barrier to it was searched for.", "eV": {"r²SCAN+rVV10": 0.66, "HSE06-D3(BJ)": 0.59, "rev-vdW-DF2": 0.46, "RPBE": -0.26, "ωB97M-V": 0.64}, "agreement": "The slab's 4 methods with dispersion agree on the sign, and span 0.20 eV, or 30% of r²SCAN+rVV10's value. RPBE, without dispersion, has the opposite sign to r²SCAN+rVV10.", "zero_point_term_to_add_eV": {"r²SCAN+rVV10": -0.01}}, {"quantity": "reaction energy once the surface has settled", "definition": "The same equation's energy, with the surface after in the lowest form that a separate search found for the ligand on that atom. It was relaxed by DFT, at a cutoff of 570 eV throughout, and no path to it was calculated. This record's doubts don't cover that form.", "eV": {"r²SCAN+rVV10": -1.11, "rev-vdW-DF2": -1.08, "RPBE": -0.82, "HSE06-D3(BJ)": -1.11, "ωB97M-V": -1.16}, "agreement": "The slab's 4 methods with dispersion agree on the sign, and span 0.08 eV, or 7% of r²SCAN+rVV10's value. RPBE, without dispersion, has the same sign as r²SCAN+rVV10."}, {"quantity": "energy of the deepest bound state that a separate search found", "definition": "From the reactants apart. The potential proposed it, and DFT relaxed it. The way into it wasn't calculated. In it the exchange is done, and the molecule that is to leave is still adsorbed. It has the bonds Zn22–F130 2.28, Zn42–Br146 2.47, Zn43–Br146 2.46, Zn47–Br147 2.49, F129–B145 1.42, F130–B145 1.40, B145–Br147 2.15 and B145–Br148 1.94 Å.", "eV": {"r²SCAN+rVV10": -2.14, "HSE06-D3(BJ)": -2.08, "rev-vdW-DF2": -1.78, "RPBE": -0.54, "ωB97M-V": -2.13}, "agreement": "The slab's 4 methods with dispersion agree on the sign, and span 0.36 eV, or 17% of r²SCAN+rVV10's value. RPBE, without dispersion, has the same sign as r²SCAN+rVV10."}, {"quantity": "rise from that state", "definition": "The energy of the leaving gas and the surface after the step, less that state's. It is the leaving molecule's desorption (with any later settling of the surface), after the exchange, from the most strongly bound state that a separate search found. It matters only if the molecule reaches that state. The other values count from the path's own states.", "eV": {"r²SCAN+rVV10": 1.52, "HSE06-D3(BJ)": 1.43, "rev-vdW-DF2": 1.16, "RPBE": 0.14, "ωB97M-V": 1.45}, "agreement": "The slab's 4 methods with dispersion span 0.36 eV, or 24% of r²SCAN+rVV10's value."}], "rate_constants": {"about": "log₁₀ of rates in s⁻¹ over one saddle at one site, by harmonic transition-state theory. Each takes its method's energies, and r²SCAN+rVV10's quantum vibrations of the atoms that the zero-point terms cover, with those under 50 cm⁻¹ raised to that. The spread is that of the methods with dispersion. It isn't the whole error, since tunnelling, other paths, anharmonic motion and the other atoms' entropy are left out. None is given where a barrier is too low for the theory, or from a molecule that the method binds by under 3kT. They haven't been checked against measurements, and aren't rates of growth or etching.", "tables": [{"of": "From the adsorbed complex over the saddle. The molecule can desorb instead, so this doesn't rank gases by how readily they react. The products lie above this saddle, so the whole step can be far slower.", "rates": [{"celsius": 150, "log10_per_second": {"r²SCAN+rVV10": 8.8, "HSE06-D3(BJ)": 8.6, "rev-vdW-DF2": 9.4, "RPBE": 10.0, "ωB97M-V": 9.4}, "spread_in_decades": 0.8}, {"celsius": 250, "log10_per_second": {"r²SCAN+rVV10": 9.7, "HSE06-D3(BJ)": 9.5, "rev-vdW-DF2": 10.2, "RPBE": 10.7, "ωB97M-V": 10.2}, "spread_in_decades": 0.7}, {"celsius": 350, "log10_per_second": {"r²SCAN+rVV10": 10.3, "HSE06-D3(BJ)": 10.1, "rev-vdW-DF2": 10.7, "RPBE": null, "ωB97M-V": 10.7}, "spread_in_decades": 0.6}]}, {"of": "Backwards from the path's end over the saddle. The molecule can desorb instead, so this doesn't rank gases by how readily they react.", "rates": [{"celsius": 150, "log10_per_second": {"r²SCAN+rVV10": 11.0, "HSE06-D3(BJ)": 10.8, "rev-vdW-DF2": 10.6, "RPBE": null, "ωB97M-V": 10.5}, "spread_in_decades": 0.5}, {"celsius": 250, "log10_per_second": {"r²SCAN+rVV10": 11.2, "HSE06-D3(BJ)": 11.1, "rev-vdW-DF2": 10.9, "RPBE": null, "ωB97M-V": 10.8}, "spread_in_decades": 0.4}, {"celsius": 350, "log10_per_second": {"r²SCAN+rVV10": 11.3, "HSE06-D3(BJ)": 11.2, "rev-vdW-DF2": 11.1, "RPBE": null, "ωB97M-V": 11.0}, "spread_in_decades": 0.3}]}]}, "notes": ["Where two minima follow each other on the path, the saddle between them wasn't located. They can differ in conformation or in bonding.", "The potential also found a route to the products apart with no saddle, whose top it puts at -0.7 eV, so the gas may be able to leave without crossing this one."], "states": {"about": "All of these are r²SCAN+rVV10's, unless a key names another method. An atom's number is its place in the cell, and a bonded neighbour is any atom within about 1.3 times the sum of the covalent radii, which at a saddle can be a mere contact. Energies count from the surface before the step, with any arriving gas far away. An imaginary wavenumber is from DFT's curvature along a direction that the optimiser's model gave, so its size is a lower limit. Stiff vibrations are the harmonic ones above 1300 cm⁻¹, of the atoms around the reacting bonds alone. A slab's gap and edges are those of the whole thin slab at its k-points, surface states and underside included, so they aren't the material's own. Where a molecule has no bound empty level, its LUMO is a state of its box. The dipole is the whole cell's, and is positive where its positive end is on top.", "in_order": [{"state": "the surface before the step", "is": "a minimum", "bonded_neighbours_Å": {"Zn43": "F87 1.96, F100 2.00, F97 2.00, F120 2.00, F123 2.00", "F130": "Zn24 1.93, Zn22 1.93"}, "bader_charges_e": {"Zn43": 1.52, "F130": -0.75}, "gap_eV": {"r²SCAN+rVV10": 3.8, "HSE06-D3(BJ)": 5.56}, "band_edges_from_the_vacuum_eV": {"r²SCAN+rVV10": {"highest_filled": -8.33, "lowest_empty": -4.53}, "HSE06-D3(BJ)": {"highest_filled": -9.63, "lowest_empty": -4.06}}, "dipole_e_Å": -0.01}, {"state": "the arriving gas", "is": "a molecule of BBr₃", "lengths_Å": {"B145–Br146": 1.9}, "bonded_neighbours_Å": {"B145": "Br148 1.90, Br146 1.90, Br147 1.90", "Br146": "B145 1.90"}, "bader_charges_e": {"B145": 1.73, "Br146": -0.58}, "homo_lumo_gap_eV": {"r²SCAN+rVV10": 4.63, "HSE06-D3(BJ)": 5.41}}, {"state": "the adsorbed complex", "is": "a minimum off the path, the lowest that was found with the gas whole, which may lie at another site", "energy_eV": -1.58, "lengths_Å": {"B145–Br146": 2.09, "B145–F129": 1.38, "Br146–Zn42": 2.48}, "bonded_neighbours_Å": {"Zn42": "F120 2.00, F83 2.04, F117 2.05, F97 2.06, F94 2.11, Br146 2.48", "F129": "B145 1.38", "B145": "F129 1.38, Br148 1.95, Br146 2.09, Br147 2.11", "Br146": "B145 2.09, Zn42 2.48"}, "bader_charges_e": {"Zn42": 1.44, "F129": -0.87, "B145": 1.82, "Br146": -0.48, "sum over the atoms from the gas": 0.31}, "gap_eV": {"r²SCAN+rVV10": 2.88, "HSE06-D3(BJ)": 3.87}, "dipole_e_Å": -0.18, "other_bonds_since_the_reactants": "Zn42–Br146, Zn43–Br147 and F129–B145 formed, and Zn20–F129 and Zn22–F129 parted"}, {"state": "the path's start", "is": "a minimum", "energy_eV": -0.76, "lengths_Å": {"Br146–Zn43": 2.67, "B145–F130": 2.77, "B145–Br146": 1.96}}, {"state": "intermediate 1", "is": "a minimum", "energy_eV": -1.23, "lengths_Å": {"Br146–Zn43": 2.47, "B145–F130": 1.44, "B145–Br146": 2.17}, "other_bonds_since_the_reactants": "Zn22–F130 parted"}, {"state": "the saddle", "is": "a saddle", "energy_eV": -1.19, "lengths_Å": {"Br146–Zn43": 2.52, "B145–F130": 1.39, "B145–Br146": 2.48}, "angles_deg": {"B145–Br146–Zn43": 91, "Br146–B145–F130": 99}, "imaginary_wavenumber_per_cm": 73, "bonded_neighbours_Å": {"Zn43": "F123 2.02, F120 2.04, F87 2.05, F100 2.09, F97 2.11, Br146 2.52", "F130": "B145 1.39", "B145": "F130 1.39, Br147 1.92, Br148 1.94, Br146 2.48", "Br146": "B145 2.48, Zn43 2.52, Zn42 2.73"}, "bader_charges_e": {"Zn43": 1.44, "F130": -0.88, "B145": 1.88, "Br146": -0.47}, "gap_eV": {"r²SCAN+rVV10": 3.03, "HSE06-D3(BJ)": 4.04}, "dipole_e_Å": -0.04, "other_bonds_since_the_reactants": "Zn42–Br146 formed, and Zn22–F130 and Zn24–F130 parted"}, {"state": "the path's end", "is": "a minimum", "energy_eV": -1.28, "lengths_Å": {"Br146–Zn43": 2.5, "B145–F130": 1.35, "B145–Br146": 3.36}, "bonded_neighbours_Å": {"Zn43": "F123 2.03, F120 2.05, F87 2.08, F97 2.10, F100 2.12, Br146 2.50", "F130": "B145 1.35", "B145": "F130 1.35, Br147 1.88, Br148 1.89", "Br146": "Zn42 2.50, Zn43 2.50"}, "bader_charges_e": {"Zn43": 1.43, "F130": -0.87, "B145": 2.01, "Br146": -0.52}, "gap_eV": {"r²SCAN+rVV10": 3.3, "HSE06-D3(BJ)": 4.31}, "dipole_e_Å": 0.26, "other_bonds_since_the_reactants": "Zn42–Br146 formed, and Zn22–F130 and Zn24–F130 parted"}, {"state": "the surface after the step", "is": "a minimum", "lengths_Å": {"Br146–Zn43": 2.47}, "bonded_neighbours_Å": {"Zn43": "F123 2.04, F120 2.05, F87 2.08, F97 2.12, F100 2.12, Br146 2.47", "Br146": "Zn43 2.47, Zn42 2.49"}, "bader_charges_e": {"Zn43": 1.42, "Br146": -0.51}, "gap_eV": {"r²SCAN+rVV10": 3.11, "HSE06-D3(BJ)": 4.13}, "band_edges_from_the_vacuum_eV": {"r²SCAN+rVV10": {"highest_filled": -7.66, "lowest_empty": -4.55}, "HSE06-D3(BJ)": {"highest_filled": -8.21, "lowest_empty": -4.08}}, "dipole_e_Å": 0.01, "other_bonds_since_the_reactants": "Zn42–Br146 formed"}, {"state": "the leaving gas", "is": "a molecule of BBr₂F", "lengths_Å": {"B145–F130": 1.31}, "stiff_vibrations_per_cm": [1314], "bonded_neighbours_Å": {"F130": "B145 1.31", "B145": "F130 1.31, Br147 1.90, Br148 1.90"}, "bader_charges_e": {"F130": -0.84, "B145": 2.03}, "homo_lumo_gap_eV": {"r²SCAN+rVV10": 5.66, "HSE06-D3(BJ)": 6.46}}]}, "structures": {"about": "Positions in Å of the reacting groups and the atoms that hold them, with the vacuum along +z. The minima and saddles are r²SCAN+rVV10's. The slab is periodic in its plane, so two bonded atoms may be printed a cell apart.", "the path's start": "Zn22 13.28 4.68 13.97; Zn24 13.28 7.81 13.97; Zn42 9.97 3.11 13.77; Zn43 9.98 6.24 13.92; F87 9.86 6.26 11.91; F97 11.23 4.64 13.78; F100 11.22 7.84 13.88; F120 8.73 4.63 13.94; F123 8.74 7.84 14.04; F130 13.11 6.25 15.13; B145 11.50 6.38 17.37; Br146 9.84 5.76 16.54; Br147 12.60 5.10 18.19; Br148 11.77 8.24 17.50", "the saddle": "Zn22 13.28 4.55 13.71; Zn24 13.27 7.94 13.80; Zn42 10.02 3.20 13.93; Zn43 9.94 6.17 13.94; F87 9.85 6.31 11.90; F97 11.33 4.68 13.38; F100 11.26 7.78 13.84; F120 8.64 4.64 13.57; F123 8.77 7.81 14.09; F130 12.86 6.15 15.40; B145 12.27 6.10 16.66; Br146 10.20 4.86 16.08; Br147 13.17 4.97 17.92; Br148 11.47 7.76 17.25", "the path's end": "Zn22 13.27 4.53 13.67; Zn24 13.26 7.95 13.77; Zn42 9.95 3.22 13.99; Zn43 9.92 6.13 13.98; F87 9.89 6.34 11.91; F97 11.34 4.71 13.39; F100 11.26 7.76 13.95; F120 8.60 4.67 13.42; F123 8.76 7.80 14.09; F130 13.11 6.27 15.51; B145 12.86 6.27 16.83; Br146 10.02 4.67 16.02; Br147 13.73 4.98 17.89; Br148 11.77 7.65 17.53", "the deeper bound state": "Zn22 13.26 4.67 13.49; Zn42 9.86 3.22 14.02; Zn43 9.86 6.13 14.02; Zn47 16.51 3.11 13.99; F87 9.95 6.33 11.94; F97 11.36 4.69 13.50; F100 11.24 7.75 14.06; F120 8.56 4.68 13.35; F123 8.72 7.80 14.04; F129 13.31 3.12 15.28; F130 13.64 5.29 15.65; B145 13.82 4.04 16.24; Br146 9.86 4.68 16.02; Br147 15.92 3.64 16.36; Br148 13.08 3.85 18.02"}, "notes_on_the_results": {"doubts": ["The path's start lies 0.81 eV above the adsorbed complex. No path up to it was converged, so a higher saddle may lie there.", "This path leaves the surface 0.49 eV above its lowest form, so its reaction energy, and any rise to its products, overstate what the exchange has to cost."]}, "run_times": ["search for a molecule's low forms with the learned potential OrbMol-v2, 2 runs (4 atoms): 11 to 13 s each on 8 vCPUs (AMD EPYC).", "search for the step's paths with the learned potential PET-MAD and D3(BJ) (148 atoms): 5,999 s on 16 vCPUs (AMD EPYC).", "r²SCAN+rVV10 relaxation, with the learned potential PET-MAD choosing the steps, 13 runs (144 to 148 atoms): 35 to 136 s each on 16 vCPUs (AMD EPYC, Intel Xeon, Intel Xeon 6975P-C).", "r²SCAN+rVV10 single point, with a search for lower electronic states, 17 runs (144 to 148 atoms): 64 to 194 s each on 16 vCPUs (AMD EPYC, AMD EPYC 9755, Intel Xeon).", "r²SCAN+rVV10 relaxation of a molecule in the DFT code, with the learned potential PET-MAD choosing the steps, 3 runs (4 atoms): 14 to 41 s each on 8 vCPUs (AMD EPYC, Intel Xeon).", "r²SCAN+rVV10 single point of a molecule in the DFT code, with a search for lower electronic states, 5 runs (4 atoms): 17 to 60 s each on 8 vCPUs (AMD EPYC, AMD EPYC 9755).", "r²SCAN+rVV10 search for saddles and their ends in the DFT code, with the learned potential PET-MAD choosing the steps (148 atoms): 1,557 s on 16 vCPUs (AMD EPYC).", "rev-vdW-DF2 single point of a molecule in the DFT code, with a search for lower electronic states, 4 runs (4 atoms): 18 to 47 s each on 8 vCPUs (AMD EPYC, AMD EPYC 9755, Intel Xeon).", "RPBE single point of a molecule in the DFT code, with a search for lower electronic states, 4 runs (4 atoms): 7 to 20 s each on 8 vCPUs (AMD EPYC, AMD EPYC 9755).", "HSE06-D3(BJ) single point of a molecule in the DFT code, with a search for lower electronic states, 3 runs (4 atoms): 16 to 46 s each on 8 vCPUs (AMD EPYC, AMD EPYC 9755, Intel Xeon).", "ωB97M-V single point of a molecule in the DFT code, with a search for lower electronic states, 3 runs (4 atoms): 52 to 163 s each on 8 vCPUs (AMD EPYC, AMD EPYC 9755).", "rev-vdW-DF2 single point, with a search for lower electronic states, 4 runs (144 to 148 atoms): 43 to 196 s each on 16 vCPUs (AMD EPYC, Intel Xeon).", "RPBE single point, with a search for lower electronic states, 4 runs (144 to 148 atoms): 31 to 62 s each on 16 vCPUs (AMD EPYC, Intel Xeon).", "HSE06-D3(BJ) single point, with a search for lower electronic states, 3 runs (144 atoms): 15 to 18 s each on one H200.", "ωB97M-V single point, with a search for lower electronic states, 2 runs (144 to 148 atoms): 37 to 41 s each on one H100.", "rev-vdW-DF2 single points on 4 structures in the DFT code, with a search for lower electronic states (148 atoms): 242 s on 16 vCPUs (AMD EPYC).", "RPBE single points on 4 structures in the DFT code, with a search for lower electronic states (148 atoms): 132 s on 16 vCPUs (AMD EPYC).", "HSE06-D3(BJ) single points on 4 structures in the DFT code, with a search for lower electronic states (148 atoms): 73 s on one H100.", "ωB97M-V single points on 4 structures in the DFT code, with a search for lower electronic states (148 atoms): 158 s on one H100.", "r²SCAN+rVV10 force constants by finite differences in the DFT code, 5 runs (144 to 148 atoms): 714 to 1,670 s each on 16 vCPUs (AMD EPYC, AMD EPYC 9755, Intel Xeon).", "r²SCAN+rVV10 force constants by finite differences in the DFT code, 2 runs (4 atoms): 84 to 142 s each on 8 vCPUs (AMD EPYC, AMD EPYC 9755).", "search for bound states with the learned potential PET-MAD and D3(BJ) (148 atoms): 379 s on 16 vCPUs (AMD EPYC).", "HSE06-D3(BJ) single point, with a search for lower electronic states (148 atoms): 20 s on one H100.", "ωB97M-V single point, with a search for lower electronic states, 2 runs (144 atoms): 41 to 44 s each on one H200.", "search for low forms with the learned potential PET-MAD and D3(BJ) (144 atoms): 1,177 s on 16 vCPUs (AMD EPYC).", "r²SCAN+rVV10 relaxation of a molecule in the DFT code, with the learned potential OrbMol-v2 choosing the steps, 2 runs (4 atoms): 14 to 15 s each on 16 vCPUs (AMD EPYC).", "HSE06-D3(BJ) single point of a molecule in the DFT code, with a search for lower electronic states (4 atoms): 11 s on one H200.", "ωB97M-V single point of a molecule in the DFT code, with a search for lower electronic states (4 atoms): 12 s on one H200."]}